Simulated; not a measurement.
{"formula": "Hf3ZrO8", "space_group": "I-42m", "property": "point defect", "of": {"defect": "Hf vacancy", "site": ["Hf", "4d", 0, 0.5, 0.25]}, "method": {"name": "r²SCAN supercell at one k-point, searched from several starting structures in PBEsol, corrected for its size, and set against HSE06's band edges, with the energies of the states that are stable or nearly so from a larger supercell of 144 atoms", "program": "VASP 6.6.1, with our DFT code for the band edges and the permittivity, and pydefect 0.10.1 for the correction", "known_error": "This sort of defect wasn't checked systematically, but donors' levels deeper than 0.1 eV were 0.4 eV from measured ones on average, and anion vacancies' 0.6 eV; formation energies were 0.5 eV off for Schottky and Frenkel pairs, nearly all in halides, and a like calculation of neutral oxygen vacancies was 0.8 eV off; those tests had no larger supercell."}, "notes": ["The remaining notes are on the crystal's structure and ground state.", "The gap in r²SCAN is typically 20 to 30% too narrow, by our tests."], "caution": "Some of these results are doubtful; see the notes after them.", "values": {"host_band_gap_eV": 6.15, "stable_charges": null, "transition_levels": [{"charges": "+2/+1", "above_valence_band_eV": null, "below_conduction_band_eV": null}, {"charges": "+1/0", "above_valence_band_eV": null, "below_conduction_band_eV": null}, {"charges": "0/-1", "above_valence_band_eV": null, "below_conduction_band_eV": null}, {"charges": "-1/-2", "above_valence_band_eV": null, "below_conduction_band_eV": null}, {"charges": "-2/-4", "above_valence_band_eV": null, "below_conduction_band_eV": null}], "formation_energy_with_fermi_level_at_valence_band_top_eV": {"+2": null, "+1": null, "0": 5.76, "-1": null, "-2": null, "-4": 12.87}, "formation_energy_with_fermi_level_in_mid_gap_eV": 0.56, "growth_for_these_energies": {"favours_the_defect": "most", "chemical_potentials_from_elements_at_0_K_eV": {"Hf": -9.21}, "in_equilibrium_with": ["the phases into which the crystal would decompose, in its place", "O₂ gas at 1000 K and 1 bar", "solid HfO₂ from the Materials Project"]}, "opposite_growth": {"chemical_potentials_from_elements_at_0_K_eV": {"Hf": -0.57}, "in_equilibrium_with": ["the phases into which the crystal would decompose, in its place", "solid HfO₂ from the Materials Project", "solid ZrO₂ from the Materials Project", "solid ZrO (structure by analogy)"], "adds_to_formation_energy_eV": 8.63}, "unpaired_electrons": {"+2": 0, "+1": 1, "0": 0, "-1": 1, "-2": 0, "-4": 0}}, "structure": {"cell": {"a": 5.067, "c": 10.419}, "sites": [["Hf", "2a", 0, 0, 0], ["Hf", "4d", 0, 0.5, 0.25], ["Zr", "2b", 0, 0, 0.5], ["O", "8i", 0.2487, 0.2487, 0.0985], ["O", "8i", 0.2498, 0.2498, 0.3478]], "relaxed_in": "r²SCAN", "starting_structure": "an ordered model of a disordered alloy, made by putting other elements into a structure from the Materials Project or the Crystallography Open Database and relaxing it with the learned potential PET-OMat"}, "ground_state": {"method": "r²SCAN", "program": "our DFT code", "energy_above_hull_meV_per_atom": 43, "magnetic_order": "none"}, "notes_on_the_results": {"notes": ["From another starting structure this defect rearranged the whole cell, so a lower form exists, its energies are upper limits, and its levels may be wrong.", "Charges from +2 to −4 were calculated, in a supercell of 60 atoms whose images lie 9.6 Å apart. There, at one mean-value k-point, away from Γ, VASP relaxed 111 defect structures with PBEsol, and then, with r²SCAN, the best at each charge that the defect held. A relaxation stops, often at its first step in the second functional, once it is predicted to gain under 4 meV more in the first or 8 meV in the second, and that gain is counted. One that runs out of steps may have up to 50 meV left. The size correction (after Kumagai and Oba) uses a static permittivity of 17 to 129 by axis. Each of two sites of Hf had its own search through the charges. The numbers here are for the site Hf2, on which the defect costs least in r²SCAN, to within 0.1 eV, in mid-gap.", "Aligned by the mean electrostatic potential, HSE06's valence-band top lies 0.68 eV below r²SCAN's, and its conduction-band bottom 0.45 eV above r²SCAN's, whose gap is 5.02 eV with the supercell's settings. These values leave out spin–orbit coupling, which hardly changes the ground state's gap. Unless it is said below, a deep level stays put while those edges move, so its depth changes by that edge's shift.", "With r²SCAN, VASP also relaxed the states that are stable or nearly so in a larger supercell, of 144 atoms whose images lie 11.9 Å apart, and corrected them likewise. That changed their energies by +0.31 eV at +2, −0.06 eV at 0 and +0.16 eV at −4. The results include those changes, while the structures, the relaxation that follows a capture and the energy of any state that wasn't run there are the first cell's. Counting from the valence-band top, the first cell alone gave (+2/+1) at 1.11 eV; (+1/−4) at 1.74 eV. Not all of that is settled. A still larger cell might move (+2/+1), (+1/0) and the formation energy by up to as much again, either way.", "Not every state passed its checks in the larger supercell: at a charge of +1, not every run there finished and came to rest; at a charge of −1, its atoms both began and ended in another arrangement there than the first cell's; at a charge of −2, its atoms both began and ended in another arrangement there than the first cell's; at a charge of −3, the spin lay on other atoms there, or was shared otherwise among them. So that cell gives no settled energy at a charge of +1, −1, −2 or −3. Any figure for those charges is only rough, and takes its change from the nearest states that passed, as +0.13 eV at +1, −0.06 eV at −1, +0.05 eV at −2 and +0.16 eV at −3. That leaves the list of stable charges and the levels (+2/+1), (+1/0), (0/−1) and (−1/−4) unsettled.", "The structure changes from the first supercell to the larger, by about 0.5 Å at a charge of 0 and 0.4 Å at a charge of −4. So the energy at such a charge is that of the new form, while any structure that is described for it is the first cell's, which a larger crystal may not have.", "At a charge of −4, its 8 nearest O (at first 2.06 to 2.39 Å away) move about 0.25 Å outwards. At a charge of −1, with one unpaired electron and 86% of the atoms' spin on two O, one O atom nearby moves 1.0 Å, and then has 1 O at 1.34 Å, while 5 other O atoms move 0.5 to 1.0 Å. At a charge of 0, one O atom nearby moves 2.4 Å, into the empty site, and then has 2 O at 1.43 to 1.48 Å. At a charge of +1, with one unpaired electron and 85% of the atoms' spin on three O, one O atom nearby moves 2.3 Å, into the empty site, and then has 2 O at 1.34 to 1.38 Å. At a charge of +2, one O atom nearby moves 2.3 Å, into the empty site, and then has 2 O at 1.29 to 1.37 Å.", "These energies put the crystal 43 meV per atom above its competing phases of other formulas, so it is taken as level with them, which narrows the chemical potentials' range or fixes them.", "The following capture's numbers are only for information, and aren't settled, since the energy of one of its two charges isn't. At a charge of −1 the defect can capture an electron from the conduction-band bottom, which frees 4.08 eV. The atoms then move, and give 1.40 eV to phonons, so the emission peaks at 2.68 eV. Of that relaxation, 0.45 eV is the correction for the cell's size, mostly for the ions' polarisation beyond it. The motion and its forces are only those within the cell. By the forces that set off that motion, the phonons' mean energy is 86 meV, and so the Huang–Rhys factor is 16. That makes the band 0.82 eV wide at half its height in the cold, and 0.85 eV at 300 K. The two states' parabolas cross 1.3 eV up, which is the classical barrier to capture without light. Any error in HSE06's gap passes into these energies. This capture is at the level (−1/−2), 2.08 eV above the valence-band top and 4.08 eV below the conduction-band bottom. That isn't among the levels above, since the state at a charge of −2 seems to miss being stable by 0.28 eV (which isn't settled) where it comes nearest. In that state, one O atom nearby moves 1.0 Å, and then has 1 O at 1.47 Å, while 4 other O atoms move 0.5 to 1.0 Å. Stiff modes rule the phonons' mean energy, so the Huang–Rhys factor is a lower bound. The electron is taken from its band's edge, though by this method it first traps itself in this crystal, by 0.68 eV, which would lower the zero-phonon line by as much. In our tests in GaN, this method's emission peaks were 0.15 to 0.9 eV too low.", "At a charge of +1, 0, −1 and −2 at least one starting structure didn't settle, or rearranged the whole cell, and is left out. At a charge of −2 or above, the vacancy's holes can bond the anions around it in many ways. So further starting structures brought those anions together, or moved one towards the empty site. The most promising new structures, if any, were also relaxed in r²SCAN, and count where it finds them clearly lower. A still lower one isn't ruled out.", "The levels on the other site are only for information, and are from r²SCAN's energies in the first supercell, counted from HSE06's valence-band top. On Hf1 it costs 0.15 eV more in mid-gap, and has (+4/+3) at 1.39 eV; (+3/+1) unsettled at 1.55 eV; (+1/−1) at 1.70 eV; (−1/−4) at 1.80 eV, though that isn't settled. On Hf1 the levels aren't settled, since at a charge of +2 and −3 the whole cell rearranged. Started from the same rearrangement, the perfect supercell gains nothing that matters in PBEsol, so the rearrangement is the defect's own, and reaches too far for this cell. Another site is within 0.1 eV of the cheapest somewhere in the gap, and its donor, acceptor and deepest levels may differ from the reported site's by over 0.25 eV, so the real crystal may have both sites' levels. So a lower state on another site may have been missed.", "This method gives each carrier all of its band edge's move from r²SCAN to HSE06, or none of it, though a carrier may really take a part. Carriers that several atoms near the defect share, or that spread widely only in the larger supercell, are given none, which may leave the calculated state too low at a charge of +2 and +1. So the energy at a charge of +2 turns on that, and isn't settled. That leaves the list of stable charges and the level (+2/+1) unsettled.", "The closed shell at a charge of −2 came out unstable beside a stable open one, from whose structure it wasn't started. So a lower form or spin of it may have been missed, and its energy and levels aren't settled.", "These numbers aren't settled, and are only for information. The charges that came out stable are +2, +1, 0, −1 and −4. With the Fermi level at the valence-band top, the formation energy came out at 3.24 eV at a charge of +2, 4.16 eV at +1, 7.47 eV at −1, 9.54 eV at −2 and 11.54 eV at −3. A localised carrier's energy is from an orbital of the distorted cell without it, and moves with its band edge from r²SCAN to HSE06. Counted from the valence-band top, the runs put the level (+2/+1) at 0.92 eV, the level (+1/0) at 1.59 eV, the level (0/−1) at 1.71 eV and the level (−1/−4) at 1.80 eV.", "O₂ is taken as no richer than at 1000 K and 1 bar, and all else is at 0 K. With the Fermi level less than 2.94 eV below the conduction-band bottom its energy is below zero, so it would form until it had pushed the Fermi level back.", "The size correction reaches 1.5 eV in the first supercell, so the energy at a charge of −4 is less sure. Only the nearest neighbours are listed, so longer bonds may be left out. An element's sites are numbered in the order in which the structure lists them. HSE06 often makes so wide a gap too narrow, by a few tenths of an eV or, in the widest, by over 2 eV, so levels may lie further from one edge or both than is given, and one just inside the true gap may be missed. The edges' error also passes into the formation energies of charged states, and of those with a shallow or localised carrier.", "The remark that a lower form exists rests on a run at a charge of −5, beyond the charges that were calculated here. So a further charge may be stable, but that doesn't show a lower form at any of these."]}, "run_times": {"this_property": ["Our DFT code, HSE06 single point with band energies (12 atoms, 75 k-points, bands at 6 k-points): 74 s on 16 vCPUs (AMD EPYC).", "Our DFT code, r²SCAN single point with band energies (12 atoms, 147 k-points, bands at 4 k-points): 9 s on 4 vCPUs (AMD EPYC).", "Our DFT code, r²SCAN DFPT Γ-point phonons, permittivity and Born charges with their ground state (12 atoms, 75 k-points, further k-points of its own for the field's response): 20 s on 16 vCPUs (AMD EPYC).", "pydefect, finite-size charge corrections, 122 runs: 2 to 5 s each on 4 vCPUs, summing to 5.0 min.", "Its runs, timed or not, include those on the perfect crystal, and any on an element, but not those behind its hull of competing phases."]}}